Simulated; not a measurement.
{"formula": "Cs4Na2BiP", "space_group": "P-6m2", "property": "relaxed structure and formation energy", "method": {"name": "r²SCAN+rVV10", "program": "dft"}, "notes": ["A learned potential took the relaxation's first steps, and DFT finished it. No distortion of lower symmetry was looked for, except any that an order of spins or orbitals brings, so the crystal may be unstable against one.", "The values with spin–orbit coupling rest on a further run, with no atom moved. All the others leave it out.", "The hull is built from a list of measured and predicted phases of these elements, in the same method. Most of those were relaxed by a learned potential and then loosely by DFT, which in a few left the potential's cell as it was.", "Without spin–orbit coupling, which lowers free atoms of Tl, Pb, Bi and Po, the cohesive energy is too high.", "A label such as Cs1 counts that element's sites, in the structure's order.", "Our list of phases has no other structure of this formula, so none was compared.", "Its two gaps alone don't show whether spin–orbit coupling has inverted the bands.", "Without spin–orbit coupling, the gap in r²SCAN+rVV10 of a compound of Pb, Bi or Po can be far wider than the real one, as it is in PbTe and Bi₂Te₃.", "With spin–orbit coupling a gap in r²SCAN+rVV10 is usually too narrow, unless the bands are inverted, so it needn't be nearer the real one than the gap without."], "caution": "Some of these results are doubtful; see the notes after them.", "structure": {"cell": {"a": 5.603, "c": 12.236}, "sites": [["Cs", "2g", 0, 0, 0.3469], ["Cs", "2h", "1/3", "2/3", 0.1742], ["Na", "1e", "2/3", "1/3", 0], ["Na", "1f", "2/3", "1/3", 0.5], ["Bi", "1a", 0, 0, 0], ["P", "1d", "1/3", "2/3", 0.5]], "relaxed_in": "r²SCAN+rVV10", "before_relaxation": {"source": "a calculated one from the Open Quantum Materials Database", "space_group": "P-6m2", "cell": {"a": 5.628, "c": 12.773}, "sites": [["Cs", "2g", 0, 0, 0.3516], ["Cs", "2h", "1/3", "2/3", 0.1696], ["Na", "1e", "2/3", "1/3", 0], ["Na", "1f", "2/3", "1/3", 0.5], ["Bi", "1a", 0, 0, 0], ["P", "1d", "1/3", "2/3", 0.5]]}}, "values": {"formation_energy_eV_per_atom": -0.438, "energy_above_hull_meV_per_atom": 44, "cohesive_energy_eV_per_atom": 1.87, "band_gap_eV": 0.55, "gap_is_direct": true, "least_direct_gap_eV": 0.55, "density_g_per_cm3": 4.08, "volume_Å3_per_atom": 41.59, "magnetic_order": "none", "formation_energy_with_spin_orbit_eV_per_atom": -0.437, "band_gap_with_spin_orbit_eV": 0.18, "least_direct_gap_with_spin_orbit_eV": 0.18, "dimensions_of_bonding": 3, "is_polar": false, "nearest_neighbours_Å": {"Na–Bi": 3.24, "Na–P": 3.24, "Cs–Na": 3.74, "Cs–Cs": 3.75}, "neighbours": {"Cs1": "3 Na at 3.74 Å, 3 P at 3.74 Å, 4 Cs (1 at 3.75 and 3 at 3.86 Å) and 1 Bi at 4.24 Å", "Cs2": "4 Cs (3 at 3.86 and 1 at 4.26 Å), 3 Na at 3.87 Å, 3 Bi at 3.87 Å and 1 P at 3.99 Å", "Na1": "3 Bi at 3.24 Å and 6 Cs at 3.87 Å", "Na2": "3 P at 3.24 Å and 6 Cs at 3.74 Å [NaP₃ trigonal plane]", "Bi": "3 Na at 3.24 Å and 8 Cs (6 at 3.87 and 2 at 4.24 Å)", "P": "3 Na at 3.24 Å and 8 Cs (6 at 3.74 and 2 at 3.99 Å)"}, "lowest_mixture_of_other_formulas": [{"formula": "Cs3Bi", "space_group": "Fm-3m", "share_of_atoms": 0.5, "formation_energy_eV_per_atom": -0.538, "structure_is_from": "the Materials Project"}, {"formula": "Na3P", "space_group": "P6_3/mmc", "share_of_atoms": 0.333, "formation_energy_eV_per_atom": -0.464, "structure_is_from": "the Materials Project"}, {"formula": "Cs3P", "space_group": "P6_3cm", "share_of_atoms": 0.167, "formation_energy_eV_per_atom": -0.35, "structure_is_by_analogy": true}], "energy_above_that_mixture_meV_per_atom": 44}, "notes_on_the_results": {"notes": ["With a gap as narrow as this crystal's, r²SCAN+rVV10 can put the wrong valley lowest, as it does in Ge.", "Through its 3 P, Na2 shares corners with 6 Na (Na–P–Na 120°). That count leaves out Cs and Bi.", "The formation energy is relative to bcc Cs, bcc Na, rhombohedral Bi and black P (measured enthalpies usually start from red P or else from white P, which lies higher).", "No moments survive from a start with parallel spins.", "The band gap is direct, at Γ."], "on_the_method": {"known_error": "On compounds with a large volume per atom in our tests, it missed measured formation enthalpies by 0.06 eV per atom and volumes by 1.7% on average. Its competing phases and elements may have used any of our builds. Put on one zero, their energies agreed within 0.13 meV per atom in nine of ten, but about one magnetic run in fifty ended in another state."}}, "run_times": {"relaxation_and_ground_state": ["The learned potential PET-MAD, first guess at the structure, which DFT may not use (8 atoms): 12 s on 4 vCPUs (Intel Xeon).", "r²SCAN+rVV10 single point, 2 runs (8 atoms): 8 s (50 k-points) and 20 s (32 k-points, spin-polarised) on 4 vCPUs (Intel Xeon).", "r²SCAN+rVV10 relaxation (8 atoms, 75 k-points, 6 steps): 19 s on 4 vCPUs (Intel Xeon).", "r²SCAN+rVV10 relaxation (8 atoms, 147 k-points, 4 steps): 10 s on 16 vCPUs (Intel Xeon).", "r²SCAN+rVV10 single point with band energies (8 atoms, 108 k-points, bands at 60 k-points): 9 s on 16 vCPUs (Intel Xeon).", "r²SCAN+rVV10 single point with band energies (8 atoms, 108 k-points, bands at 3 k-points): 19 s on 4 vCPUs (Intel Xeon).", "r²SCAN+rVV10+SOC single point with band energies, 2 runs (8 atoms, 50 k-points): 10 s (with a search for the band edges over many further k-points) and 19 s (bands at 10 k-points) on 16 vCPUs (Intel Xeon).", "Together these used 18 vCPU-minutes."]}}